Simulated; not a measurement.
{"material": "amorphous SiO₂/largely crystalline HfO₂ with an oxide layer of 50% In and 50% Th", "family": "dipole layers between amorphous silica and largely crystalline hafnia", "design": {"dopant": "Th", "codopant": "In", "share": 50}, "added_cations_1e14_per_cm2": {"In": 3.63, "Th": 3.63}, "method": "Learned potentials made this structure. NEP89 quenched the two films, and PET-MAD relaxed them, and then, with every mass set to 25 u, melted the middle of the stack at 5000 K, held it at 3200 K for 4.5 ps, cooled it to 1400 K in 9 ps and then to 100 K, and relaxed it. r²SCAN at 500 eV (PAW, Γ point, dipole correction) then relaxed it for up to 12 steps, towards 0.12 eV/Å. Atoms tagged 0 stayed where the potentials put them, and those tagged 2 moved as one body. The undoped stacks' and crystalline oxides' values were calculated beforehand in the DFT code, with the same PAW files. A threshold shift is the vacuum step of a blank, which is the same stack with a layer of HfO₂, less this stack's.", "check_against_measurements": "This method missed its check: for six elements, differences between mean shifts were 0.32 V off, where 0.25 was allowed and predicting no change gives 0.44. That supports a large change's direction, and not its size. The other quantities are unchecked. No measured shift was compared for In. No measured shift was compared for Th.", "limits": "There is no silicon channel, gate metal or fixed charge, and the layer was put at the interface by hand. The potentials have no explicit long-range electrostatics. PET-MAD's energies favour large dipoles more than r²SCAN's do, so it probably exaggerates differences between layers. The slab's free faces can set its gap. The melt's height is fixed by an assumed volume for each oxide, which the added thickness mostly repeats.", "note": "This is one small glass. Its step scatters from glass to glass by 0.6 to 1.2 V, depending on the layer, so only the mean of many is a prediction. A state's shares are as the DFT code divides it among the atoms, and another division would give other shares.", "zero_of_the_shifts": "The blank only adds HfO₂ to HfO₂, which should shift nothing, yet its vacuum step lies 0.26 ± 0.05 V from that of the stack with no layer, for an unknown cause. So the zero of these shifts is unsure by about that much, and those from the blank were mostly more negative than the measured ones. This layer's mean shift is negative from the blank and positive from the stack with no layer, so the calculation doesn't show which way it moves a threshold.", "threshold_shift_of_all_cells_V": {"mean": -0.2, "standard_error": 0.065, "cells": 126, "mean_from_the_stack_with_no_layer": 0.063}, "r2SCAN": {"vacuum_step_hafnia_less_silica_eV": -1.374, "slab_gap_eV": 3.387, "highest_filled_state_shares": {"O": 0.87, "Si": 0.01, "Hf": 0.0, "Th": 0.1, "In": 0.02}, "lowest_empty_state_shares": {"O": 0.56, "Si": 0.02, "Hf": 0.04, "Th": 0.03, "In": 0.34}, "threshold_shift_V": -0.022, "largest_force_left_eV_per_angstrom": 0.067, "dopants": {"In": {"effective_coordination_number": 4.18, "oxygen_bond_angstrom": 2.065, "share_of_its_oxygens_on_Si": 0.57, "share_of_its_oxygens_on_Hf": 0.21}, "Th": {"effective_coordination_number": 5.95, "oxygen_bond_angstrom": 2.329, "share_of_its_oxygens_on_Si": 0.27, "share_of_its_oxygens_on_Hf": 0.59}}, "Si_O_Si_bridges": 42, "oxygens_on_one_Si": 12, "O_O_bonds": 0}, "structure_from_the_learned_potentials": {"cell_angstrom": [10.5, 10.5, 29.0], "elements": "O O Si O Si O O O O O Si Si O O O O O O O Si O O Si O O O O O Si O O O O Si O Si O Si O O Si O O O Si O O O Si O Si Si Si Si Si O O O O O O O O O Si Si Si Si O Si O Si O O O Hf O O O O O O O Hf Hf O O O O O Hf Hf O O O O O O Hf Hf O O Hf O Hf O O Hf Hf O Hf Hf O O Hf O Hf O O Hf O O O O O O Hf O Hf O O Hf O O O Hf O Hf Hf O O Hf Hf O O O O O O Th O O O In O In O Th O Th O In O In Th O", "tags": "1110110010000111110001001100101010111010100110110100000000110000011111112122121211122221112122111121111112211221122212222121222211221112112221121111111111111111111111", "positions_angstrom": [[2.292, 6.05, 14.171], [10.229, 4.631, 9.461], [1.364, 0.711, 9.212], [2.556, 7.418, 8.588], [10.031, 4.761, 13.247], [8.529, 1.136, 13.209], [2.048, 0.667, 7.761], [3.734, 3.728, 5.827], [1.207, 9.65, 9.722], [0.396, 8.59, 7.543], [4.088, 7.032, 8.238], [5.14, 9.681, 6.708], [4.251, 5.845, 7.15], [1.733, 0.219, 12.654], [3.964, 9.983, 11.249], [9.416, 3.476, 12.534], [0.427, 7.221, 9.953], [0.396, 5.454, 12.034], [7.866, 5.01, 7.438], [4.957, 4.532, 6.512], [5.914, 10.472, 7.91], [8.321, 10.434, 9.023], [1.022, 4.642, 8.401], [4.654, 8.32, 7.448], [8.58, 1.831, 10.726], [6.24, 9.165, 10.085], [7.579, 8.41, 7.739], [7.849, 2.363, 8.178], [8.298, 2.383, 12.208], [9.134, 9.117, 5.666], [5.86, 5.317, 18.261], [1.551, 3.405, 7.489], [6.949, 4.191, 9.81], [1.189, 8.236, 8.891], [5.461, 7.708, 11.979], [0.606, 5.675, 10.448], [6.172, 10.111, 12.618], [7.139, 3.821, 8.258], [3.056, 6.838, 11.798], [9.204, 5.132, 5.295], [2.413, 7.359, 13.239], [6.347, 9.361, 5.633], [3.873, 10.435, 6.035], [1.995, 5.116, 9.648], [5.442, 9.313, 11.489], [7.524, 7.031, 5.552], [3.867, 3.563, 14.812], [10.424, 1.448, 8.999], [2.306, 0.413, 6.177], [2.307, 1.37, 10.383], [7.704, 5.474, 5.89], [7.001, 9.549, 8.733], [0.225, 5.644, 5.683], [2.143, 3.384, 5.947], [7.676, 8.526, 6.113], [5.615, 3.677, 7.729], [6.231, 4.824, 5.483], [2.024, 1.841, 5.444], [4.763, 6.697, 9.654], [6.854, 3.144, 12.227], [0.423, 7.21, 5.227], [0.58, 5.734, 7.277], [1.295, 9.807, 5.512], [1.266, 4.502, 5.118], [0.193, 8.676, 5.952], [4.542, 6.526, 11.256], [6.629, 4.522, 11.353], [8.796, 1.456, 9.184], [7.634, 5.667, 11.786], [4.164, 2.013, 14.337], [3.814, 1.714, 12.754], [2.985, 0.71, 11.745], [9.245, 6.877, 22.047], [0.187, 4.182, 14.649], [7.495, 9.63, 23.821], [5.748, 8.341, 23.441], [3.958, 0.251, 20.218], [2.25, 4.358, 21.857], [2.26, 7.848, 18.154], [3.999, 1.947, 23.879], [7.502, 5.501, 20.2], [8.756, 8.519, 11.59], [4.011, 2.901, 19.964], [9.251, 3.099, 23.445], [0.497, 0.514, 22.346], [5.753, 4.349, 21.86], [0.501, 1.948, 23.874], [7.46, 6.184, 16.332], [0.492, 0.239, 20.243], [5.539, 0.209, 18.21], [9.246, 8.342, 23.439], [9.225, 9.383, 19.723], [3.992, 9.632, 23.815], [7.496, 7.19, 23.867], [2.223, 2.712, 18.078], [8.304, 8.8, 14.288], [3.996, 5.476, 20.121], [7.558, 0.221, 20.064], [7.497, 5.758, 22.341], [9.113, 5.122, 16.028], [5.724, 7.861, 18.171], [9.201, 7.98, 17.934], [5.754, 9.343, 19.697], [9.173, 5.383, 18.22], [2.258, 9.271, 19.734], [3.994, 7.192, 23.867], [3.997, 4.387, 23.813], [2.26, 4.052, 19.766], [0.6, 1.482, 18.648], [0.493, 9.633, 23.811], [3.995, 5.761, 22.341], [7.443, 6.717, 18.462], [2.166, 5.355, 18.235], [7.501, 1.945, 23.882], [3.998, 0.514, 22.353], [0.499, 4.388, 23.808], [4.0, 6.715, 18.429], [5.751, 9.6, 21.862], [2.248, 6.88, 22.043], [5.751, 3.096, 23.447], [2.25, 1.628, 22.059], [7.641, 0.068, 16.214], [5.747, 6.874, 22.051], [2.252, 0.175, 18.25], [2.244, 9.604, 21.857], [9.249, 4.353, 21.857], [2.25, 3.099, 23.443], [5.75, 1.624, 22.066], [3.92, 1.425, 18.532], [0.468, 5.476, 20.149], [9.248, 1.628, 22.061], [7.499, 0.511, 22.354], [4.083, 5.834, 16.507], [0.441, 8.223, 19.886], [4.003, 8.225, 19.949], [2.246, 8.344, 23.436], [0.566, 2.925, 20.112], [5.746, 4.038, 19.785], [0.496, 5.763, 22.335], [7.502, 4.386, 23.815], [9.241, 9.603, 21.86], [9.271, 4.041, 19.755], [0.518, 6.713, 18.461], [0.498, 7.192, 23.863], [5.738, 1.918, 14.753], [0.244, 9.959, 15.055], [9.594, 0.09, 18.075], [0.339, 6.174, 16.471], [7.538, 8.21, 19.887], [2.141, 4.771, 15.83], [7.467, 2.993, 19.737], [5.417, 2.826, 17.794], [3.353, 8.447, 14.01], [7.789, 7.302, 12.902], [9.002, 5.798, 14.024], [6.971, 0.255, 14.309], [0.972, 8.043, 12.986], [7.545, 1.536, 17.875], [3.288, 1.073, 15.344], [5.788, 4.347, 16.061], [7.87, 3.5, 16.197], [2.237, 9.983, 14.672], [5.101, 5.056, 11.639], [9.226, 9.203, 16.205], [10.065, 9.701, 12.638], [9.57, 2.721, 18.138]]}, "structure_after_r2SCAN": {"cell_angstrom": [10.5, 10.5, 29.0], "elements": "O O Si O Si O O O O O Si Si O O O O O O O Si O O Si O O O O O Si O O O O Si O Si O Si O O Si O O O Si O O O Si O Si Si Si Si Si O O O O O O O O O Si Si Si Si O Si O Si O O O Hf O O O O O O O Hf Hf O O O O O Hf Hf O O O O O O Hf Hf O O Hf O Hf O O Hf Hf O Hf Hf O O Hf O Hf O O Hf O O O O O O Hf O Hf O O Hf O O O Hf O Hf Hf O O Hf Hf O O O O O O Th O O O In O In O Th O Th O In O In Th O", "tags": "1110110010000111110001001100101010111010100110110100000000110000011111112122121211122221112122111121111112211221122212222121222211221112112221121111111111111111111111", "positions_angstrom": [[2.324, 6.045, 13.968], [10.248, 4.632, 9.467], [1.382, 0.718, 9.217], [2.556, 7.418, 8.588], [10.146, 4.739, 13.108], [8.629, 1.276, 13.229], [2.048, 0.667, 7.761], [3.734, 3.728, 5.827], [1.225, 9.657, 9.727], [0.396, 8.59, 7.543], [4.088, 7.032, 8.238], [5.14, 9.681, 6.708], [4.251, 5.845, 7.15], [1.906, 0.294, 12.674], [4.014, 10.002, 11.165], [9.608, 3.481, 12.283], [0.416, 7.224, 9.921], [0.536, 5.503, 11.986], [7.866, 5.01, 7.438], [4.957, 4.532, 6.512], [5.914, 10.472, 7.91], [8.327, 10.439, 8.975], [1.022, 4.642, 8.401], [4.654, 8.32, 7.448], [8.454, 1.798, 10.721], [6.27, 9.112, 10.061], [7.579, 8.41, 7.739], [7.849, 2.363, 8.178], [8.368, 2.467, 12.178], [9.134, 9.117, 5.666], [5.959, 5.461, 17.933], [1.551, 3.405, 7.489], [6.922, 4.142, 9.81], [1.189, 8.236, 8.891], [5.508, 7.774, 11.993], [0.65, 5.695, 10.404], [6.239, 10.252, 12.467], [7.139, 3.821, 8.258], [3.104, 6.95, 11.7], [9.204, 5.132, 5.295], [2.435, 7.423, 13.148], [6.347, 9.361, 5.633], [3.873, 10.435, 6.035], [2.025, 5.13, 9.608], [5.483, 9.344, 11.447], [7.524, 7.031, 5.552], [3.997, 3.589, 14.647], [10.425, 1.449, 9.095], [2.306, 0.413, 6.177], [2.352, 1.39, 10.356], [7.704, 5.474, 5.89], [7.001, 9.549, 8.733], [0.225, 5.644, 5.683], [2.143, 3.384, 5.947], [7.676, 8.526, 6.113], [5.615, 3.677, 7.729], [6.231, 4.824, 5.483], [2.024, 1.841, 5.444], [4.81, 6.702, 9.635], [7.012, 3.368, 12.316], [0.423, 7.21, 5.227], [0.58, 5.734, 7.277], [1.295, 9.807, 5.512], [1.266, 4.502, 5.118], [0.193, 8.676, 5.952], [4.606, 6.605, 11.244], [6.714, 4.643, 11.312], [8.778, 1.452, 9.19], [7.734, 5.841, 11.495], [4.348, 2.038, 14.236], [3.983, 1.756, 12.652], [3.101, 0.755, 11.692], [9.355, 6.965, 21.695], [0.24, 4.136, 14.521], [7.605, 9.718, 23.468], [5.858, 8.429, 23.089], [4.045, 0.359, 19.839], [2.36, 4.446, 21.505], [2.369, 7.976, 17.812], [4.109, 2.035, 23.527], [7.597, 5.599, 19.868], [8.914, 8.73, 11.41], [4.099, 2.988, 19.595], [9.362, 3.187, 23.093], [0.607, 0.602, 21.994], [5.863, 4.437, 21.508], [0.611, 2.035, 23.522], [7.6, 6.281, 16.036], [0.62, 0.353, 19.895], [5.646, 0.345, 17.869], [9.356, 8.43, 23.087], [9.334, 9.499, 19.398], [4.102, 9.72, 23.463], [7.606, 7.278, 23.515], [2.311, 2.857, 17.688], [8.469, 8.877, 14.074], [4.12, 5.568, 19.79], [7.661, 0.333, 19.724], [7.607, 5.846, 21.988], [9.239, 5.144, 15.833], [5.833, 7.99, 17.835], [9.334, 8.069, 17.668], [5.86, 9.468, 19.343], [9.27, 5.508, 17.94], [2.372, 9.399, 19.381], [4.104, 7.28, 23.514], [4.107, 4.475, 23.46], [2.373, 4.138, 19.436], [0.701, 1.593, 18.286], [0.603, 9.721, 23.459], [4.106, 5.849, 21.988], [7.545, 6.835, 18.162], [2.29, 5.487, 17.954], [7.611, 2.033, 23.53], [4.108, 0.602, 22.001], [0.609, 4.476, 23.456], [4.117, 6.836, 18.109], [5.861, 9.688, 21.51], [2.358, 6.968, 21.691], [5.862, 3.184, 23.095], [2.36, 1.716, 21.706], [7.713, -0.005, 16.072], [5.857, 6.962, 21.698], [2.343, 0.289, 17.87], [2.355, 9.692, 21.505], [9.359, 4.441, 21.505], [2.36, 3.187, 23.091], [5.86, 1.712, 21.713], [4.027, 1.537, 18.112], [0.574, 5.568, 19.824], [9.358, 1.716, 21.709], [7.609, 0.599, 22.002], [4.166, 5.919, 16.199], [0.561, 8.34, 19.577], [4.112, 8.333, 19.611], [2.356, 8.432, 23.084], [0.679, 3.012, 19.769], [5.84, 4.133, 19.421], [0.606, 5.851, 21.983], [7.612, 4.474, 23.463], [9.351, 9.691, 21.508], [9.381, 4.13, 19.42], [0.64, 6.833, 18.172], [0.608, 7.28, 23.51], [5.915, 1.942, 14.625], [0.37, 10.148, 14.925], [9.698, 0.224, 17.772], [0.456, 6.241, 16.203], [7.641, 8.324, 19.565], [2.236, 4.783, 15.644], [7.584, 3.102, 19.366], [5.533, 2.973, 17.477], [3.393, 8.452, 13.977], [8.056, 7.397, 12.669], [9.068, 5.766, 13.81], [7.08, 0.228, 14.176], [1.007, 8.13, 12.899], [7.638, 1.662, 17.516], [3.522, 1.104, 15.301], [5.916, 4.547, 15.724], [7.917, 3.591, 15.948], [2.374, 10.036, 14.68], [5.199, 5.161, 11.695], [9.374, 9.253, 15.96], [10.217, 9.89, 12.501], [9.715, 2.884, 17.748]]}, "run_times": ["melt and quench of 2 cells with the learned potential PET-MAD, 64 runs (166 atoms): 2,127 to 7,478 s each on 4 vCPUs (AMD EPYC, Intel Xeon).", "r²SCAN relaxation, 128 runs (166 atoms): 109 to 1,569 s each on 16 vCPUs (AMD EPYC, Intel Xeon).", "HSE06 single point, 4 runs (166 atoms): 486 to 1,029 s each on 16 vCPUs (AMD EPYC, Intel Xeon)."]}